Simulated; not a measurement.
{"formula": "CoIr3", "space_group": "Pmmm", "property": "Mössbauer parameters", "of": {"nucleus": "193Ir"}, "method": {"name": "r²SCAN", "program": "dft", "known_error": "These runs use the DFT code's usual PAW data, as the ground state did."}, "notes": ["The hyperfine field rests on the calculated magnetic order, leaves out its orbital and dipolar parts, which can be as large, and isn't given as a value. It has hardly been tested at this nucleus, and may be several times off.", "Spin–orbit coupling is left out, which can move the gradients at and beside Ir. In our tests it moved some heavy elements' by next to nothing, and Bi's in Bi₂Se₃ by over half.", "The gradients are those of the magnetic state, whose order, uneven filling of the orbitals or slight distortion can give a site a gradient or an asymmetry that the structure's symmetry forbids.", "Where the asymmetry is near 1, the signs and Vzz's axis say little.", "A range runs over a site's atoms, which the magnetic state makes differ.", "The remaining notes are on the crystal's structure and ground state.", "r²SCAN puts the magnetic metals Cr, Fe and Co too low in energy beside many of their compounds, so one that has been made can seem unstable, most of all where that element is among its competing phases.", "r²SCAN can give a metal moments that are too large, or that the real one lacks, and can choose the wrong order."], "caution": "The crystal's structure or ground state is in some doubt; see the notes after the results.", "structure": {"cell": {"a": 2.691, "b": 3.757, "c": 5.337}, "sites": [["Co", "1a", 0, 0, 0], ["Ir", "1c", 0, 0, 0.5], ["Ir", "2t", 0.5, 0.5, 0.2442]], "relaxed_in": "r²SCAN", "starting_structure": "a calculated one from the Alexandria database"}, "values": {"sites": {"Ir1": {"isomer_shift_mm_per_s": 0.34, "quadrupole_splitting_mm_per_s": 0.41, "Vzz_1e21_V_per_m2": 2.57, "asymmetry": 0.4, "Vzz_axis": "along a (towards a neighbouring Ir)", "contact_hyperfine_field_T": null}, "Ir2": {"isomer_shift_mm_per_s": {"from": 0.39, "to": 0.44}, "quadrupole_splitting_mm_per_s": {"from": 0.62, "to": 0.76}, "Vzz_1e21_V_per_m2": {"from": 3.6, "to": 4.88}, "asymmetry": {"from": 0.24, "to": 0.9}, "Vzz_axis": "along b", "contact_hyperfine_field_T": null}}, "mean_isomer_shift_mm_per_s": 0.39}, "ground_state": {"method": "r²SCAN", "program": "dft", "energy_above_hull_meV_per_atom": 26, "magnetic_order": "antiferromagnetic", "kind_of_order_is_decided_in_this_method": false}, "notes_on_the_results": {"notes": ["The parameters are for atoms at rest. Velocities are for the γ ray of 73 keV. The splitting has the sign of eQVzz, for the ground level's tabulated quadrupole moment Q of +751 mb (Stone, IAEA, INDC(NDS)-0833, 2021). A site's number counts its element's sites in the structure's order.", "At Ir1 the calculation gives a contact hyperfine field of zero.", "At Ir2 the calculation gives a contact hyperfine field of size 0.0 to 22.6 T.", "By Löwdin's projections in the DFT code, Ir1's d orbitals hold 7.86 electrons, and dxy + dx²−y² − (dxz + dyz)/2 − dz² is +0.07, with z along the axis of Vzz; Ir2's d orbitals hold 7.92 electrons, and dxy + dx²−y² − (dxz + dyz)/2 − dz² is −0.04, with z along the axis of Vzz. These counts move charge from anions to cations, so they compare only between sites with like neighbours, and to about 0.03 electron. A positive imbalance makes Vzz more positive, but uneven p orbitals, which aren't counted, often outweigh it.", "The isomer shift is against Ir metal, from the density at the nucleus by a straight line that is fitted to the measured shifts of 7 sites. So few sites make the known error itself unsure, and five of them are complex ions, which we calculated in salts of our own choice.", "The remaining notes are on the crystal's structure and ground state.", "Another structure of this formula, one built by analogy with a form of NiIr₃, in space group I4/mmm, lies 23 meV per atom below the crystal.", "The magnetic order is undecided, since the lowest states are too close to rank with confidence.", "In its magnetic order, a distortion shifts atoms by up to 0.04 Å, which is averaged out in the structure that is given."]}, "run_times": {"this_property": ["r²SCAN single point with electric field gradients (16 atoms, 900 k-points, spin-polarised): 3.8 min on 16 vCPUs (Intel Xeon).", "r²SCAN single point with electric field gradients on a coarser k-mesh as a check (16 atoms, 400 k-points, spin-polarised): 1.8 min on 16 vCPUs (Intel Xeon).", "r²SCAN single point (16 atoms, 1,000 k-points, spin-polarised): 92 s on 16 vCPUs (AMD EPYC).", "Together these used 1.9 vCPU-hours."]}}